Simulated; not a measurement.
{"formula": "Sr2MnGaO5", "space_group": "Ima2", "property": "altermagnetism and spin splitting", "method": {"name": "r²SCAN+U (U = 1.7 eV on Mn)", "program": "dft", "known_error": "Its classing of a given order agreed with a second analysis for all 137 antiferromagnets in our tests, and r²SCAN overstated the largest splitting by 40% in the one metal that we set against photoemission (Yang et al., arXiv:2405.12575)."}, "notes": ["In the calculated order, spins are opposed in all of the Mn–Mn pairs at 3.84 Å and in none at 5.35 Å. The real crystal's pattern can be another.", "A mean splitting is over a k-mesh with points where symmetry allows no splitting, which in our tests made it typically 5% too low, and can hide most of a small one.", "The search can miss an order that alternates from cell to cell, which would be no altermagnet. In our tests on 166 altermagnets that such a search had put below all other sorts of order, a missed one cut that lead by over 25% in a quarter of them, and lay below the altermagnet in two.", "The remaining notes are on the crystal's structure and ground state.", "In our tests on oxides, the gap in r²SCAN with a U missed measured ones by 0.5 eV on average, and was about as often too wide as too narrow.", "r²SCAN+U can choose the wrong magnetic order, or give one to a crystal that really has none."], "caution": "The crystal's structure or ground state is in some doubt; see the notes after the results.", "values": {"is_altermagnet": true, "largest_spin_moment_within_a_sphere_μB": 3.26, "wave_type": "d", "mean_splitting_in_the_top_1_eV_of_filled_states_eV": 0.014, "mean_splitting_in_the_bottom_1_eV_of_empty_states_eV": 0.0, "largest_splitting_in_those_filled_states_eV": 0.099, "is_clearly_below_other_sorts_of_order": false, "best_other_order_less_best_altermagnet_meV_per_magnetic_atom": 0.2}, "measured": ["Measured: ordered moment 3.16 μB (for Mn, neutron powder diffraction)."], "structure": {"cell": {"a": 16.33, "b": 5.498, "c": 5.355}, "sites": [["Sr", "8c", 0.1122, 0.0134, 0], ["Mn", "4a", 0, 0, 0.5027], ["Ga", "4b", 0.25, 0.5695, 0.9601], ["O", "4b", 0.25, 0.6223, 0.6119], ["O", "8c", 0.0049, 0.7484, 0.7517], ["O", "8c", 0.1457, 0.0423, 0.5196]], "relaxed_in": "r²SCAN+U (U = 1.7 eV on Mn)", "starting_structure": "a measured one from the Crystallography Open Database"}, "ground_state": {"method": "r²SCAN+U", "program": "dft", "energy_above_hull_meV_per_atom": 0, "magnetic_order": "antiferromagnetic"}, "notes_on_the_results": {"notes": ["It is an altermagnet, of d-wave type. No translation or inversion takes one spin's atoms to the other's, but a mirror does. So the two spins' bands are split, with a sign that changes across two surfaces through Γ. Of the orders that were searched, the best that isn't an altermagnet lies within 0.5 meV per Mn of it, which is too close to rank. That compares the best order of each sort on the structure and k-points of the search's rougher runs, and so leaves out what each gains by relaxing. Some planes of its magnetic atoms lie 8.2 Å apart, and with the spins reversed in every other period across those it would be no altermagnet. With no atom moved, that order lies 2.7 meV per Mn higher. The energy that is given for the best other order counts that one too.", "The splittings leave out spin–orbit coupling, and are between each band and the same band of the other spin at its k-point. The largest splitting found in the top 1 eV of the filled states is 0.099 eV, between −0.10 and 0.00 eV from the valence top, at the zone-boundary point k = (0.5, 0.5, 0). Bands are paired in order of energy, which understates a splitting where they cross. Here k is in the reciprocal axes of the conventional cell.", "The remaining notes are on the crystal's structure and ground state.", "Against the structure on which the magnetic orders were first compared, the lowest one's relaxation strains the crystal by up to 2.2% and shifts atoms by up to 0.06 Å."]}, "run_times": {"this_property": ["r²SCAN+U single point, 2 runs (spin-polarised): 46 s (18 atoms, 36 k-points) and 58 s (36 atoms, 18 k-points) on 4 vCPUs."]}}